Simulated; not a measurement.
{"formula": "Sc11Ir4Ga9", "space_group": "Cmmm", "property": "plasma frequency and Fermi velocity", "method": {"name": "r²SCAN", "program": "The DFT code and BoltzTraP2 26.3.1", "known_error": "In our tests on 28 metals, its plasma frequencies missed the measured ones by 13% in the median and were mostly too high, most of all in the magnets Fe and FeSn, at 1.7 and 2.6 times the measured."}, "notes": ["BoltzTraP2 interpolated the bands from 624 irreducible k-points. The sums over the Fermi surface are at 300 K, without spin–orbit coupling. The plasma frequency is Drude's, unscreened. All electrons are taken to have one mean free path λ, which isn't calculated. Correlations that make electrons heavier are left out."], "structure": {"cell": {"a": 13.391, "b": 20.136, "c": 3.258}, "sites": [["Sc", "2a", 0, 0, 0], ["Sc", "4g", 0.3044, 0, 0], ["Sc", "4i", 0, 0.1627, 0], ["Sc", "4i", 0, 0.3725, 0], ["Sc", "8p", 0.2346, 0.1739, 0], ["Ir", "8q", 0.1585, 0.3964, 0.5], ["Ga", "2c", 0.5, 0, 0.5], ["Ga", "8q", 0.1024, 0.2654, 0.5], ["Ga", "8q", 0.1434, 0.0708, 0.5]], "relaxed_in": "r²SCAN", "starting_structure": "a calculated one from the Alexandria database"}, "values": {"plasma_frequency_eV": 2.69, "rms_fermi_velocity_1e5_m_per_s": 3.36, "resistivity_times_mean_free_path_1e-16_ohm_m2": 27.2, "lowest_plasma_frequency_eV": 1.62, "highest_plasma_frequency_eV": 3.77, "resistivity_times_mean_free_path_along_best_axis_1e-16_ohm_m2": 16.1, "resistivity_times_mean_free_path_along_worst_axis_1e-16_ohm_m2": 48.9}, "ground_state": {"method": "r²SCAN", "program": "dft", "energy_above_hull_meV_per_atom": 37, "magnetic_order": "none"}, "notes_on_the_results": {"notes": ["The plasma frequency is 3.77 eV along c, 2.21 along a and 1.62 along b, with a root mean square of 2.69. On their own k-mesh, these sums have 0.45 states per eV and atom at the Fermi level.", "The resistivity times λ is 16.1 × 10⁻¹⁶ Ω m² along c, 36.0 along a and 48.9 along b, with a harmonic mean of 27.2."]}, "run_times": {"this_property": ["r²SCAN single point with band energies, 7 runs (24 atoms, 108 k-points): from 43 s (bands at 96 k-points) to 2.1 min (bands at 320 k-points) on 16 vCPUs, summing to 9.1 min.", "BoltzTraP2, band interpolation and Boltzmann transport, 4 runs (24 atoms, 13 bands): from 3 s (36 irreducible k-points) to 5 s (624 irreducible k-points) on 4 vCPUs (AMD EPYC), summing to 14 s.", "Together these used 2.4 vCPU-hours."]}}